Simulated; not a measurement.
{"formula": "MgAg6Zn3", "space_group": "P2_1/m", "property": "orbital make-up of the electronic states", "method": {"name": "r²SCAN, with Löwdin's projections of the states", "program": "our DFT code", "known_error": "In our tests on 61 crystals, our DFT code and VASP agreed within 0.05 eV on a centre and 1 point on a share nine times in ten, but another choice of orbitals often changes a share by 10 to 60% of itself, and typically moves a centre by 0.1 eV, or by 0.3 for an early metal's d and 0.7 for a metal's p."}, "notes": ["Our DFT code projects the states on free atoms' orbitals, made orthogonal by Löwdin's method, and our own script averages over energy, so counts and shares are approximate.", "A shell's centre is the mean energy of the middle 80% of its filled states, over all its element's atoms, and its marks are the means around their 10% and 90% points. Its count includes its share of the bonds, so a formally empty shell has one too.", "In our tests against measurement (in arXiv:1505.05245 and arXiv:2007.11150), r²SCAN put the d states of Zn and Cd 1.6 to 3.2 eV too high.", "Energies are from the Fermi level, and states are counted down to −12 eV, or −17 for Zn 3d. A shell may have gaps between its marks, so its centre is a mean and needn't be a level. Weight in a distant band can pull a mark far out, and the centre too.", "Densities of states are of both spins, and are converged to about 5%, except beside narrow peaks and in dips. Those at the Fermi level are averaged over about 0.1 eV, so beside a steep edge they take in its tail."], "caution": "Some of these results are doubtful; see the notes after them.", "values": {"filled_shells": {"Ag 4d": {"electrons_per_atom": 9.9, "centre_eV": -5.22, "lower_mark_eV": -6.5, "upper_mark_eV": -4.1}, "Zn 3d": {"electrons_per_atom": 10.0, "centre_eV": -7.78, "lower_mark_eV": -8.0, "upper_mark_eV": -6.9}}, "states_at_the_fermi_level_per_eV_per_atom": 0.28, "mean_states_per_eV_per_atom_in_ranges_from_the_fermi_level": {"−1.5 to 0 eV": 0.28, "−0.3 to 0 eV": 0.26, "0 to 0.3 eV": 0.26, "0 to 1.5 eV": 0.22}, "shares_at_the_fermi_level_percent": {"Ag 4d": 8, "Zn 3d": 1, "the rest": 91}, "states_at_the_fermi_level_per_eV_per_atom_of_its_element": {"Ag 4d": 0.037, "Zn 3d": 0.005}}, "structure": {"cell": {"a": 8.121, "b": 4.376, "c": 9.372, "beta": 100.87}, "sites": [["Mg", "2e", 0.0566, 0.25, 0.3964], ["Ag", "2e", 0.1688, 0.25, 0.7129], ["Ag", "2e", 0.3729, 0.25, 0.3037], ["Ag", "2e", 0.5405, 0.25, 0.8987], ["Ag", "2e", 0.734, 0.25, 0.4803], ["Ag", "2e", 0.8459, 0.25, 0.7857], ["Ag", "2e", 0.9423, 0.25, 0.0905], ["Zn", "2e", 0.2502, 0.25, 1.014], ["Zn", "2e", 0.4523, 0.25, 0.5996], ["Zn", "2e", 0.6535, 0.25, 0.1869]], "relaxed_in": "r²SCAN", "starting_structure": "a calculated one from the Alexandria database"}, "ground_state": {"method": "r²SCAN", "program": "our DFT code", "energy_above_hull_meV_per_atom": 18, "magnetic_order": "none"}, "notes_on_the_results": {"notes": ["Within 1.5 eV of the Fermi level the density of states, per eV and atom and averaged over about 0.1 eV, is highest (0.31) at −1.00 eV. Within 1.5 eV of the Fermi level it is lowest (0.20) at the upper end of that range.", "The rest of the states lies in shells that aren't named, such as most elements' outer s, or in no orbital, as between the atoms. At the Fermi level it is so large that the named shells are a poor description. Most metals' empty p shells aren't projected on, so their neighbours' counts and shares take in part of that weight."]}, "run_times": {"this_property": ["Our DFT code, r²SCAN single point with density of states (20 atoms, 160 k-points, 945-point k-mesh for the density of states): 92 s on 16 vCPUs (AMD EPYC)."]}}